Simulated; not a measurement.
{"formula": "Ge3SeS2", "space_group": "P2_1/m", "property": "point defect", "of": {"defect": "Ga on Ge's site", "site": ["Ge", "2e", 0.3393, 0.25, 0.8312]}, "method": {"name": "HSE06 supercell at one k-point, with the atoms held where r²SCAN+rVV10 left them after a search in PBEsol, and corrected for its size", "program": "VASP 6.6.1, with our DFT code for the band gap and the permittivities, and pydefect 0.10.1 for the correction"}, "notes": ["Only the nearest neighbours are listed, so longer bonds may be left out."], "caution": "Some of these results are doubtful; see the notes after them.", "values": {"host_band_gap_eV": 0.9, "stable_charges": [0, -1], "transition_levels": [{"charges": "0/-1", "above_valence_band_eV": null, "below_conduction_band_eV": null}]}, "structure": {"cell": {"a": 5.785, "b": 3.664, "c": 12.435, "beta": 98.87}, "sites": [["Ge", "2e", 0.1215, 0.25, 0.1519], ["Ge", "2e", 0.255, 0.25, 0.4931], ["Ge", "2e", 0.3393, 0.25, 0.8312], ["Se", "2e", 0.5227, 0.25, 0.2841], ["S", "2e", 0.7333, 0.25, 0.9491], ["S", "2e", 0.9478, 0.25, 0.6117]], "relaxed_in": "r²SCAN+rVV10", "starting_structure": "a calculated one from the Alexandria database"}, "ground_state": {"method": "r²SCAN+rVV10", "program": "our DFT code", "energy_above_hull_meV_per_atom": 64, "magnetic_order": "none"}, "notes_on_the_results": {"notes": ["Charges from +1 to −1 were calculated, in a supercell of 72 atoms whose images lie 11.6 Å apart. There, at one mean-value k-point, away from Γ, VASP relaxed ten defect structures with PBEsol, and then, with r²SCAN+rVV10, the best at each charge that the defect held. A relaxation stops, often at its first step in the second functional, once it is predicted to gain under 4 meV more in the first or 8 meV in the second, and that gain is counted. One that runs out of steps may have up to 50 meV left. The size correction (after Kumagai and Oba) uses a static permittivity of 18 to 32 by axis. Of three sites it is on the one that is lowest at a charge of −1, by 0.04 and 0.12 eV in PBEsol. Its other charges were started only there, and on another site its levels may differ.", "VASP then ran HSE06 on two of the defect's structures and on the perfect cell, with the atoms held. Those are the states that were stable in r²SCAN or might become so, and the hybrid hasn't tested any other charge. The valence-band top is the perfect cell's highest level, moved by r²SCAN's step from its k-point to the true top, and the gap of 0.9 eV is HSE06's by our DFT code.", "A carrier is widely spread in the hybrid. In so small a cell its exchange with itself and the size correction then make its level too deep, so that isn't settled. In our tests such acceptors came out 0.15 to 0.35 eV deeper than measured.", "As the Fermi level rises through the gap, the defect's charge goes from 0 to −1. (0/−1) isn't settled, and came out 0.16 eV above the valence-band top and 0.74 eV below the conduction-band bottom. No positive state was found to be stable in the gap.", "Counting from the valence-band top, the study from r²SCAN+rVV10's energies, in the same gap, has (0/−1) at 0.03 eV.", "At a charge of −1, it has 2 Se at 2.59 Å, 1 S at 2.74 Å and 2 Ge at 2.84 to 2.87 Å, where Ge had 1 S at 2.51 Å and 2 Se at 2.53 Å (of which 1 S is now 3.27 Å away), and lies 0.6 Å off the site. At a charge of 0, with one unpaired electron and 52% of the atoms' spin on one Ga, two S, three Se and two Ge, it has 2 Se at 2.55 Å, 1 S at 2.60 Å and 2 Ge at 2.82 to 2.85 Å, where Ge had 1 S at 2.51 Å and 2 Se at 2.53 Å (of which 1 S is now 3.44 Å away), and lies 0.8 Å off the site.", "At a charge of 0 a carrier has a wide orbital, which in so small a cell gains up to 0.08 eV too much by exchange with itself, so it may be bound that much less.", "The remaining notes are on the crystal's structure and ground state.", "At its size, the gap in r²SCAN+rVV10 is typically 20 to 40% too narrow, by our tests, and can be under half the real one."], "on_the_method": {"known_error": "Twenty donors' levels were 0.13 eV from measured ones on average, but the eight deeper than 0.1 eV were 0.3 off and the worst 1.2."}}, "run_times": {"this_property": ["Our DFT code, r²SCAN single point, 2 runs (12 atoms): 9 s (40 k-points) and 20 s (144 k-points) on 4 vCPUs (AMD EPYC).", "Our DFT code, r²SCAN single point with band energies (12 atoms, 100 k-points, bands at 148 k-points): 15 s on 16 vCPUs (AMD EPYC).", "Our DFT code, r²SCAN single point with band energies, 2 runs (12 atoms, 100 k-points): 17 s (bands at 22 k-points) and 17 s (bands at 30 k-points) on 4 vCPUs (AMD EPYC).", "Our DFT code, HSE06 single point with band energies (12 atoms, 70 k-points, bands at 6 k-points): 3.4 min on 16 vCPUs (AMD EPYC).", "Our DFT code, r²SCAN single point with band energies (12 atoms, 70 k-points, bands at 4 k-points): 19 s on 4 vCPUs (AMD EPYC).", "Our DFT code, r²SCAN DFPT Γ-point phonons, permittivity and Born charges with their ground state (12 atoms, 100 k-points, further k-points of its own for the field's response): 1.7 min on 16 vCPUs (AMD EPYC).", "pydefect, finite-size charge corrections, 10 runs: 2 to 3 s each on 4 vCPUs (AMD EPYC), summing to 26 s.", "Its runs, timed or not, include those on the perfect crystal, and the semilocal search for the defect's structures."]}}